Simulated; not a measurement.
{"formula": "Cu2SiTe3", "space_group": "Cc", "property": "self-trapping of a carrier as a small polaron", "of": {"carrier": "electron"}, "method": {"name": "r²SCAN+rVV10 supercell at one k-point, searched from several distortions in PBEsol, with the carrier's self-interaction avoided by taking its energy from an orbital of the distorted, neutral cell and its forces from a run with a twentieth of it", "program": "VASP 6.6.1, with our DFT code for the permittivities", "known_error": "In 34 cases in oxides and halides, of which only three were free holes, it agreed with measurement on whether a carrier traps itself."}, "notes": ["A starting distortion around a single atom was calculated for Si and Cu, and for no other element.", "Only a few of the crystal's bonds and sites were distorted, so a trap elsewhere isn't ruled out.", "The values leave out spin–orbit coupling.", "The remaining notes are on the crystal's structure and ground state.", "The ground state's two gaps alone don't show whether spin–orbit coupling has inverted the bands.", "r²SCAN+rVV10 puts Cu's and Ag's filled d levels too high, so such a compound's gap is typically 0.6 to 1.1 eV too narrow, and can close.", "With spin–orbit coupling a gap in r²SCAN+rVV10 is usually too narrow, unless the bands are inverted, so it needn't be nearer the real one than the gap without."], "caution": "The crystal's structure or ground state is in some doubt; see the notes after the results.", "structure": {"cell": {"a": 7.191, "b": 12.532, "c": 7.208, "beta": 108.97}, "sites": [["Cu", "4a", 0, 0.0851, 0], ["Cu", "4a", 0.0127, 0.2534, 0.5045], ["Si", "4a", 0.0219, 0.415, 0.0201], ["Te", "4a", 0.3799, 0.084, 0.1345], ["Te", "4a", 0.3858, 0.2481, 0.6329], ["Te", "4a", 0.391, 0.4151, 0.1265]], "relaxed_in": "r²SCAN+rVV10", "starting_structure": "a calculated one from the Materials Project"}, "values": {"trapping_energy_eV": 0.0}, "ground_state": {"method": "r²SCAN+rVV10", "program": "our DFT code", "energy_above_hull_meV_per_atom": 21, "magnetic_order": "none"}, "notes_on_the_results": {"notes": ["The supercell has 48 atoms, and its images lie 11.0 Å apart. In that cell, at one mean-value k-point, away from Γ, VASP relaxed four starting distortions with PBEsol, in which none bound the electron, and then the likeliest of them with r²SCAN+rVV10. In r²SCAN+rVV10, at that k-point, the undistorted cell's lowest empty orbital is 53% on Te, 29% on Si and 18% on Cu, counting only what lies within spheres about the atoms, which would miss much of it if it is s-like.", "No self-trapped electron was found. From the likeliest starting structure it spread too far to count as localised in both functionals, even when the forces that it exerts on the atoms were artificially increased. So the trapping energy is given as 0. A large polaron, wider than the cell, isn't ruled out.", "The remaining notes are on the crystal's structure and ground state.", "Only estimates put some other structures of this formula higher, so one may still be lower. They rest on stored DFT results in our DFT code's r²SCAN, shifted by a fit to the scale of our DFT code's r²SCAN+rVV10. Only the shift depends on structures that a learned potential relaxed."]}, "run_times": {"this_property": ["Our DFT code, r²SCAN single point (12 atoms, 36 k-points): 15 s on 4 vCPUs (Intel Xeon 6975P-C).", "Our DFT code, r²SCAN single point (12 atoms, 135 k-points): 18 s on 16 vCPUs (AMD EPYC).", "Our DFT code, r²SCAN single point with band energies (12 atoms, 80 k-points, bands at 146 k-points): 3 s on one H100 GPU.", "Our DFT code, r²SCAN single point with band energies (12 atoms, 80 k-points, bands at 37 k-points): 42 s on 4 vCPUs (Intel Xeon Platinum 8488C).", "Our DFT code, r²SCAN single point with band energies (12 atoms, 80 k-points, bands at 15 k-points): 9 s on 16 vCPUs (AMD EPYC).", "Our DFT code, r²SCAN DFPT permittivity and Born charges with their ground state (12 atoms, 3×3×3 k-mesh): 14 min on 4 vCPUs (Intel Xeon 6975P-C).", "Our DFT code, r²SCAN DFPT Γ-point phonons with their ground state (12 atoms, 3×3×3 k-mesh): 40 min on 16 vCPUs (Intel Xeon)."]}}